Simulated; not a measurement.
{"formula": "RbTl2I3", "space_group": "I4/mmm", "property": "Bader charges", "method": {"name": "r²SCAN+rVV10, with Bader's analysis of the density", "program": "our DFT code", "known_error": "In our tests on over 100 crystals, our DFT code's and VASP's mean charges of an element differed by 0.01 e in the median, and by about 0.3 e at most, in perchlorates, where our DFT code's match a calculation with all the electrons."}, "notes": ["Sites are numbered by element in the order of the structure's list, and are given only where an element's atoms differ by 0.05 e or more.", "A Bader charge is not an oxidation state: in a salt it's usually smaller, and in an alloy it also counts how the atoms share the space.", "Our own script averages the atoms' charges, and gives any maximum of the density on a bond between two like atoms of a non-metal or metalloid to those atoms.", "The values leave out spin–orbit coupling.", "The remaining notes are on the crystal's structure and ground state.", "Without spin–orbit coupling, the gap in r²SCAN+rVV10 of a halide of Tl or Pb is typically about 10% too narrow.", "With spin–orbit coupling a gap in r²SCAN+rVV10 is usually too narrow, so it needn't be nearer the real one than the gap without."], "structure": {"cell": {"a": 4.996, "c": 21.206}, "sites": [["Rb", "2a", 0, 0, 0], ["Tl", "4e", 0, 0, 0.3331], ["I", "2b", 0, 0, 0.5], ["I", "4e", 0, 0, 0.1702]], "relaxed_in": "r²SCAN+rVV10", "starting_structure": "a calculated one, made by putting other elements into a structure from the Materials Project or the Crystallography Open Database and relaxing it with the learned potential PET-OMat"}, "values": {"mean_charges_e": {"Rb": 0.81, "Tl": 0.6, "I": -0.67}, "charges_of_unlike_sites_e": {"I1": -0.74, "I2": -0.64}, "mean_basin_volumes_Å3": {"Rb": 29.1, "Tl": 34.9, "I": 55.0}}, "ground_state": {"method": "r²SCAN+rVV10", "program": "our DFT code", "energy_above_hull_meV_per_atom": 20, "magnetic_order": "none"}, "run_times": {"this_property": ["Our DFT code, r²SCAN+rVV10 single point with Bader charges (6 atoms, 144 k-points): 28 s on 4 vCPUs (Intel Xeon)."]}}